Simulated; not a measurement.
{"formula": "InAl3As4", "space_group": "P-43m", "property": "a dopant's or impurity's charge states, levels and formation energy", "of": {"defect": "Ta on Al's site"}, "series": ["Guests on Al's site in InAl3As4 (P-43m)", "Ta on Al's site in different crystals"], "results": {"r²SCAN": {"method": {"name": "r²SCAN supercell at one k-point, searched from several starting structures in PBEsol, corrected for its size, and set against HSE06's band edges, with the energies of the states that are stable or nearly so from a larger supercell of 96 atoms", "program": "VASP 6.6.1 for the supercells and the alignment of the band edges, and our DFT code for the host's permittivities, gap in HSE06 and competing phases, with our own scripts for the search, the relaxations and the size correction", "known_error": "As it's run here, against 33 measured levels of 4d and 5d metals on a site (21 in Si or Ge), this method was 0.18 eV off on average, or 14% of the gap (35% at worst), and mostly too high, where guessing mid-gap is 26% off. Any that it didn't find in the gap (5) count as at its edge. That passed our mark. The tests of the method as it's run here weren't blind: the calculation, and our rules for which values count, were refined after results on those cases had been seen, though nothing was fitted to them. Formation energies were checked only for 8 interstitial 3d metals in Si, and were 0.43 eV (16%) from measured ones on average, and mostly too low.", "formation_energies": "They are VASP's, all shifted by under 0.01 eV, which is our DFT code's difference from it on single points at a charge of 0, each with its own elements. That is because VASP's PAW files here are lighter."}, "values": {"host_band_gap_in_HSE06_eV": 2.15, "stable_charges": [2, 1, 0], "transition_levels": [{"charges": "+2/+1", "above_valence_band_eV": 0.49, "below_conduction_band_eV": 1.66}, {"charges": "+1/0", "above_valence_band_eV": 1.06, "below_conduction_band_eV": 1.09}], "formation_energy_with_fermi_level_at_valence_band_top_eV": {"+2": 1.12, "+1": 1.61, "0": 2.67, "-1": 4.87, "-2": 7.62}, "formation_energy_with_fermi_level_in_mid_gap_eV": 2.67, "growth_for_these_energies": {"favours_the_defect": "most", "chemical_potentials_from_elements_at_0_K_eV": {"Ta": -0.93, "Al": -0.91}, "in_equilibrium_with": ["the phases into which the crystal would decompose, in its place", "solid AlAs from the Materials Project", "solid TaAs from the Materials Project"]}, "unpaired_electrons": {"+2": 0, "+1": 1, "0": 2}, "capture_of_a_carrier": {"charge_before": 1, "captures": "electron", "zero_phonon_line_eV": 1.09, "relaxation_energy_eV": 0.1, "mean_phonon_energy_meV": null, "huang_rhys_factor": null, "classical_barrier_to_nonradiative_capture_eV": null, "emission_peak_if_radiative_eV": 0.99, "emission_width_at_300_K_eV": 0.17}}, "bader_charges": {"method": "Bader's partition of r²SCAN's density in our DFT code, on VASP's structures and spins, in units of e. They are usually much smaller than formal charges.", "by_the_cell's_charge": {"+2": {"guest": 1.61, "atom_that_it_replaces": 2.09, "nearest_neighbours": [{"element": "As", "count": 4, "mean_charge": -1.43, "in_the_perfect_crystal": -1.78}]}, "+1": {"guest": 1.47, "atom_that_it_replaces": 2.09, "nearest_neighbours": [{"element": "As", "count": 4, "mean_charge": -1.51, "in_the_perfect_crystal": -1.78}]}, "0": {"guest": 1.29, "atom_that_it_replaces": 2.09, "nearest_neighbours": [{"element": "As", "count": 4, "mean_charge": -1.56, "in_the_perfect_crystal": -1.78}]}}}, "second_code": {"method": "Our DFT code repeated the stable states in r²SCAN as single points on VASP's structures and spins, with its own PAW files and its own energies of the elements. It then searched each for a lower electronic state, with the spin free and the atoms held. The structures, the band edges, any change in a larger supercell and any hydrogen-like estimate are taken from the first calculation, so those aren't checked.", "levels_above_valence_band": {"(+2/+1)": {"VASP_eV": 0.49, "dft_eV": 0.48, "difference_as_percent_of_the_gap": -0.3}, "(+1/0)": {"VASP_eV": 1.06, "dft_eV": 1.06, "difference_as_percent_of_the_gap": -0.2}}, "formation_energy_from_the_elements_in_mid_gap": {"VASP_eV": 2.65, "dft_eV": 2.65, "difference_as_percent": 0.1}, "search_by_charge": {"+2": "It found no state more than 0.05 eV lower.", "+1": "It found no state more than 0.05 eV lower.", "0": "It found no state more than 0.05 eV lower."}}, "g0w0": {"method": "Our DFT code ran G₀W₀ from r²SCAN, without spin–orbit coupling, on the host's own cell, with a k-mesh of 3×3×3, and on the defect's closed shells, with the supercell's 48 sites and one k-point. A closed shell's quasiparticle gives the level with the atoms held, and our own code corrects that for the cell's size, taking its charge as a point. VASP's energy of the relaxation that follows is added where an electron leaves, and subtracted where one arrives. A level that takes several electrons at once is the mean of its steps. These levels weren't converged in the cell's size or checked against measurements, and a d or f level can depend strongly on the functional from which G₀W₀ starts.", "host's_gap_eV": 2.34, "levels": {"(+2/+1)": {"r²SCAN's_level_as_percent_of_HSE06's_gap": 23, "G₀W₀'s_level_above_its_valence_band_eV": 0.64, "as_percent_of_its_gap": 27, "steps": [{"from_charge": 2, "to_charge": 1, "G₀W₀'s_level_with_the_atoms_held_eV": 0.7, "r²SCAN's_relaxation_energy_eV": 0.1, "change_in_a_larger_supercell_eV": 0.05}]}}}}, "HSE06": {"method": {"name": "HSE06 supercell at one k-point, with the atoms relaxed from where r²SCAN left them after a search in PBEsol, and corrected for its size, with r²SCAN's changes of energy in a larger supercell of 96 atoms", "program": "Our DFT code, after the semilocal runs in VASP 6.6.1, with our own scripts for the search, the relaxations and the size correction", "known_error": "As it's run here, against 33 measured levels of 4d and 5d metals on a site (21 in Si or Ge), this method was 0.12 eV off on average, or 10% of the gap (32% at worst), and mostly too high, where guessing mid-gap is 26% off. Any that it didn't find in the gap (6) count as at its edge. That passed our mark. The tests of the method as it's run here weren't blind: the calculation, and our rules for which values count, were refined after results on those cases had been seen, though nothing was fitted to them."}, "values": {"host_band_gap_eV": 2.15, "stable_charges": [2, 1, 0, -1], "transition_levels": [{"charges": "+2/+1", "above_valence_band_eV": 0.37, "below_conduction_band_eV": 1.78}, {"charges": "+1/0", "above_valence_band_eV": 1.03, "below_conduction_band_eV": 1.12}, {"charges": "0/-1", "above_valence_band_eV": 2.15, "below_conduction_band_eV": 0.0}], "capture_of_a_carrier": {"charge_before": 1, "captures": "electron", "zero_phonon_line_eV": 1.12, "relaxation_energy_eV": 0.12, "mean_phonon_energy_meV": 30, "huang_rhys_factor": 4.0, "classical_barrier_to_nonradiative_capture_eV": 2.07, "emission_peak_if_radiative_eV": 1.0, "emission_width_at_300_K_eV": 0.2}}}, "DD-RSH-CAM": {"method": {"name": "DD-RSH-CAM supercell at one k-point, with the atoms relaxed from where r²SCAN left them after a search in PBEsol, and corrected for its size, with r²SCAN's changes of energy in a larger supercell of 96 atoms", "program": "Our DFT code, after the semilocal runs in VASP 6.6.1, with our own scripts for the search, the relaxations and the size correction", "known_error": "As it's run here, against 31 measured levels of 4d and 5d metals on a site (21 in Si or Ge), this method was 0.17 eV off on average, or 13% of the gap (32% at worst), and mostly too high, where guessing mid-gap is 25% off. Any that it didn't find in the gap (6) count as at its edge. That passed our mark. It gave no value for 2 more. The tests of the method as it's run here weren't blind: the calculation, and our rules for which values count, were refined after results on those cases had been seen, though nothing was fitted to them."}, "values": {"host_band_gap_eV": 2.26, "stable_charges": [2, 1, 0, -1], "transition_levels": [{"charges": "+2/+1", "above_valence_band_eV": 0.38, "below_conduction_band_eV": 1.87}, {"charges": "+1/0", "above_valence_band_eV": 1.04, "below_conduction_band_eV": 1.22}, {"charges": "0/-1", "above_valence_band_eV": 2.18, "below_conduction_band_eV": 0.07}], "capture_of_a_carrier": {"charge_before": 1, "captures": "electron", "zero_phonon_line_eV": 1.22, "relaxation_energy_eV": 0.12, "mean_phonon_energy_meV": 30, "huang_rhys_factor": 3.9, "classical_barrier_to_nonradiative_capture_eV": 2.52, "emission_peak_if_radiative_eV": 1.1, "emission_width_at_300_K_eV": 0.2}}}}, "agreement": "The functionals r²SCAN, HSE06 and DD-RSH-CAM agree that this defect can turn positive (a donor level), but not on whether it can also turn negative (an acceptor level): in r²SCAN it is stable at a charge of +2, +1 and 0; in HSE06 and DD-RSH-CAM at +2, +1, 0 and −1. A level counts here however deep it is, and needn't dope the crystal. Of the levels that can be compared, (+2/+1) differs most: r²SCAN, HSE06 and DD-RSH-CAM put it 23%, 17% and 17% of the way up their gaps, and differ by 6% of the gap. These results aren't independent: the hybrids start from r²SCAN's structures and spins, or from each other's, and try no other charge, and r²SCAN takes HSE06's band edges.", "formation_energy_from_the_elements_in_mid_gap": {"about": "The guest comes from its element at 0 K, and any atom that it replaces returns to its own, so no compound limits their chemical potentials. The Fermi level is in the middle of HSE06's gap, and each method has its own lowest charge there. The elements have r²SCAN's structures and magnetic orders in each method, but for weak moments and moves worth under 0.05 eV, and any change that r²SCAN found in a larger supercell is added in each. Unless it's noted otherwise, the r²SCAN and rev-vdW-DF2 values are VASP's, shifted by our DFT code's difference from it on single points in r²SCAN. The HSE06 value comes from the same code and supercells as its levels, with no dispersion forces. The rev-vdW-DF2 value comes from single points in VASP on r²SCAN's structures and spins, at each charge within 0.5 eV of the lowest in r²SCAN. HSE06's and rev-vdW-DF2's formation energies haven't been checked against measurements. The charge in mid-gap is 0 in r²SCAN, 0 in HSE06, +1 in rev-vdW-DF2. HSE06's value rests on elemental Ta, and a hybrid is poorly suited to a metal with partly filled d bands.", "r²SCAN": {"program": "VASP, shifted towards our DFT code", "charge": 0, "energy_eV": 2.65}, "HSE06": {"program": "our DFT code", "charge": 0, "energy_eV": 2.69, "by_charge_with_fermi_level_at_valence_band_top_eV": {"+2": 1.29, "+1": 1.66, "0": 2.69, "−1": 4.83}}, "rev-vdW-DF2": {"program": "VASP, shifted towards our DFT code", "charge": 1, "energy_eV": 2.96}, "agreement": {"on_the_sign": "they agree", "spread_eV": 0.31, "spread_as_percent_of_the_mean_size": 11}}, "explaining_quantities": {"about": "These are for the first supercell, and the charges that came out stable, except those whose energy is only an estimate. Each functional relaxes from the last one's structure, and stops once it's predicted to gain under 8 meV more (16 in r²SCAN, after its first step), so distances may be a few hundredths of an Å off its own minimum, or still the last one's. One k-point can split bonds that should be equal, by as much as 6% for a soft centre in a narrow gap, and so a splitting of that size doesn't show a real distortion. A guest's move off its site may be false too. Orbitals are Kohn–Sham ones at the supercell's one k-point, which misses the band edges, and count from that functional's own valence-band top with no correction for the cell's charge, so they aren't transition levels. The nearest atoms needn't all be bonded.", "host_band_edges_on_r²SCAN's_structure_with_the_mean_potentials_aligned": {"r²SCAN": {"valence_band_top_eV": 0.0, "conduction_band_bottom_eV": 1.87}, "HSE06": {"valence_band_top_eV": -0.21, "conduction_band_bottom_eV": 1.94}}, "host_static_permittivity_in_r²SCAN_principal_values": [11.2, 11.2, 11.2], "r²SCAN": {"moments_and_shares": "within VASP's atomic spheres", "nearest_atoms_of_the_replaced_atom_Å": {"As": [2.47, 2.47, 2.47, 2.47]}, "by_charge": {"+2": {"nearest_atoms_Å": {"As": [2.5, 2.5, 2.5, 2.5]}, "guest_off_its_site_Å": 0.02, "largest_move_of_a_host_atom_Å": 0.08, "the_cell's_moment_μB": 0, "highest_filled_orbital": {"eV": -0.59, "percent_on_the_guest": 2}, "lowest_empty_orbital": {"eV": 0.76, "percent_on_the_guest": 76}}, "+1": {"nearest_atoms_Å": {"As": [2.53, 2.53, 2.53, 2.53]}, "guest_off_its_site_Å": 0.01, "largest_move_of_a_host_atom_Å": 0.09, "the_cell's_moment_μB": 1, "moment_on_the_guest_μB": 0.69, "highest_filled_orbital": {"eV": 0.44, "percent_on_the_guest": 75}, "lowest_empty_orbital": {"eV": 1.04, "percent_on_the_guest": 68}}, "0": {"nearest_atoms_Å": {"As": [2.55, 2.56, 2.55, 2.56]}, "guest_off_its_site_Å": 0.0, "largest_move_of_a_host_atom_Å": 0.09, "the_cell's_moment_μB": 2, "moment_on_the_guest_μB": 1.22, "highest_filled_orbital": {"eV": 0.93, "percent_on_the_guest": 68}, "lowest_empty_orbital": {"eV": 1.88, "percent_on_the_guest": 55}}}}, "HSE06": {"moments_and_shares": "Hirshfeld's and Voronoi's, in our DFT code", "nearest_atoms_of_the_replaced_atom_Å": {"As": [2.47, 2.47, 2.47, 2.47]}, "by_charge": {"+2": {"nearest_atoms_Å": {"As": [2.47, 2.48, 2.48, 2.48]}, "guest_off_its_site_Å": 0.02, "largest_move_of_a_host_atom_Å": 0.08, "the_cell's_moment_μB": 0, "highest_filled_orbital": {"eV": -0.63, "percent_on_the_guest": 1}, "lowest_empty_orbital": {"eV": 1.21, "percent_on_the_guest": 55}}, "+1": {"nearest_atoms_Å": {"As": [2.51, 2.51, 2.52, 2.52]}, "guest_off_its_site_Å": 0.01, "largest_move_of_a_host_atom_Å": 0.08, "the_cell's_moment_μB": 1, "moment_on_the_guest_μB": 0.8, "highest_filled_orbital": {"eV": 0.26, "percent_on_the_guest": 53}, "lowest_empty_orbital": {"eV": 1.51, "percent_on_the_guest": 49}}, "0": {"nearest_atoms_Å": {"As": [2.54, 2.54, 2.54, 2.54]}, "guest_off_its_site_Å": 0.01, "largest_move_of_a_host_atom_Å": 0.08, "the_cell's_moment_μB": 2, "moment_on_the_guest_μB": 1.46, "highest_filled_orbital": {"eV": 0.84, "percent_on_the_guest": 50}, "lowest_empty_orbital": {"eV": 2.21, "percent_on_the_guest": 29}}, "-1": {"nearest_atoms_Å": {"As": [2.55, 2.55, 2.55, 2.55]}, "guest_off_its_site_Å": 0.02, "largest_move_of_a_host_atom_Å": 0.11, "the_cell's_moment_μB": 3, "moment_on_the_guest_μB": 1.85, "highest_filled_orbital": {"eV": 1.78, "percent_on_the_guest": 36}, "lowest_empty_orbital": {"eV": 2.46, "percent_on_the_guest": 16}}}}, "DD-RSH-CAM": {"moments_and_shares": "Hirshfeld's and Voronoi's, in our DFT code", "nearest_atoms_of_the_replaced_atom_Å": {"As": [2.47, 2.47, 2.47, 2.47]}, "by_charge": {"+2": {"nearest_atoms_Å": {"As": [2.48, 2.48, 2.48, 2.48]}, "guest_off_its_site_Å": 0.02, "largest_move_of_a_host_atom_Å": 0.09, "the_cell's_moment_μB": 0, "highest_filled_orbital": {"eV": -0.63, "percent_on_the_guest": 1}, "lowest_empty_orbital": {"eV": 1.32, "percent_on_the_guest": 54}}, "+1": {"nearest_atoms_Å": {"As": [2.51, 2.52, 2.52, 2.52]}, "guest_off_its_site_Å": 0.01, "largest_move_of_a_host_atom_Å": 0.09, "the_cell's_moment_μB": 1, "moment_on_the_guest_μB": 0.82, "highest_filled_orbital": {"eV": 0.16, "percent_on_the_guest": 51}, "lowest_empty_orbital": {"eV": 1.62, "percent_on_the_guest": 48}}, "0": {"nearest_atoms_Å": {"As": [2.54, 2.54, 2.55, 2.55]}, "guest_off_its_site_Å": 0.01, "largest_move_of_a_host_atom_Å": 0.09, "the_cell's_moment_μB": 2, "moment_on_the_guest_μB": 1.48, "highest_filled_orbital": {"eV": 0.73, "percent_on_the_guest": 49}, "lowest_empty_orbital": {"eV": 2.32, "percent_on_the_guest": 28}}, "-1": {"nearest_atoms_Å": {"As": [2.55, 2.55, 2.55, 2.55]}, "guest_off_its_site_Å": 0.02, "largest_move_of_a_host_atom_Å": 0.12, "the_cell's_moment_μB": 3, "moment_on_the_guest_μB": 1.86, "highest_filled_orbital": {"eV": 1.75, "percent_on_the_guest": 35}, "lowest_empty_orbital": {"eV": 2.57, "percent_on_the_guest": 15}}}}}, "structure": {"host": {"relaxed_in": "r²SCAN", "relaxed_by": "our DFT code", "cell": {"a": 5.781}, "sites": [["In", "1a", 0, 0, 0], ["Al", "3c", 0, 0.5, 0.5], ["As", "4e", 0.2605, 0.2605, 0.2605]], "starting_structure": "an ordered model of a disordered alloy, made by putting other elements into a structure from the Materials Project or the Crystallography Open Database and relaxing it with the learned potential PET-OMat"}, "defect_in_r²SCAN": {"supercell_vectors_Å": [[-5.781, -5.781, 5.781], [-5.781, 5.781, 5.781], [-5.781, 0.0, -11.561]], "the_16_nearest_atoms_from_the_guest_by_charge_Å": {"+2": [["As", -1.52, -1.41, 1.39], ["As", 1.53, -1.4, -1.4], ["As", 1.55, 1.39, 1.39], ["As", -1.54, 1.39, -1.4], ["In", -0.03, 2.91, 2.91], ["In", 0.04, 2.91, -2.93], ["In", 0.08, -2.93, 2.91], ["In", -0.07, -2.93, -2.93], ["Al", -2.92, 0.03, 2.93], ["Al", -2.93, -2.93, -0.05], ["Al", 2.94, -2.93, 0.04], ["Al", -2.94, 2.93, 0.03], ["Al", 2.93, 0.04, -2.93], ["Al", -2.94, -0.05, -2.93], ["Al", 2.95, -0.05, 2.92], ["Al", 2.95, 2.93, -0.04]], "+1": [["As", -1.58, 1.4, -1.39], ["As", 1.59, 1.4, 1.38], ["As", -1.57, -1.41, 1.4], ["As", 1.57, -1.41, -1.4], ["In", -0.01, 2.89, 2.89], ["In", 0.02, 2.88, -2.89], ["In", 0.06, -2.9, 2.88], ["In", -0.05, -2.9, -2.89], ["Al", -2.93, 0.02, 2.92], ["Al", -2.94, -0.03, -2.91], ["Al", 2.93, 0.02, -2.92], ["Al", 2.95, -0.03, 2.91], ["Al", -2.94, -2.93, -0.02], ["Al", 2.94, -2.93, 0.02], ["Al", -2.94, 2.93, 0.02], ["Al", 2.95, 2.93, -0.03]], "0": [["As", 1.59, 1.42, 1.41], ["As", 1.58, -1.43, -1.42], ["As", -1.58, 1.42, -1.42], ["As", -1.58, -1.43, 1.42], ["In", 0.01, 2.89, 2.89], ["In", 0.01, -2.9, 2.88], ["In", -0.01, 2.89, -2.89], ["In", -0.01, -2.9, -2.89], ["Al", -2.93, 0.0, 2.91], ["Al", 2.93, 0.0, -2.91], ["Al", -2.93, -0.01, -2.91], ["Al", 2.93, -0.01, 2.91], ["Al", -2.93, -2.92, 0.0], ["Al", 2.93, -2.92, 0.0], ["Al", -2.93, 2.92, 0.0], ["Al", 2.93, 2.92, -0.01]]}}}, "notes": {"on all the methods": ["Charges from +2 to −4 were calculated, in a supercell of 48 atoms whose images lie 10.0 Å apart. There, at one mean-value k-point, away from Γ, VASP relaxed 54 defect structures with PBEsol, and then, with r²SCAN, the best at each charge that the defect held. A relaxation stops, often at its first step in the second functional, once it is predicted to gain under 4 meV more in the first or 8 meV in the second (16 after its first step), and that gain is counted. One that runs out of steps may have up to 50 meV left. The size correction (after Kumagai and Oba) uses a static permittivity of 11.2. Of the structures in PBEsol, 16 began from random distortions, at charges of +2, +1, 0 and −1. Where PBEsol left other forms near the best there, the lowest few were relaxed in r²SCAN too. Last, three in PBEsol began from the best structure of a nearby charge. That stage found no clearly lower state that is counted.", "Only the nearest neighbours are listed, so longer bonds may be left out.", "Every value leaves out spin–orbit coupling, which in r²SCAN narrows the host's gap by 0.10 eV (5%). It is strong in the 5d shell of Ta, so any level or spin that involves that shell is less sure.", "The host was relaxed with its symmetry kept. On a coarser k-mesh that both codes took, VASP's gap with the supercell's PAW files differs from our DFT code's in HSE06 by +0.001 eV (+0.0%), and in DD-RSH-CAM by +0.015 eV (+0.7%).", "DD-RSH-CAM's share of exact exchange comes from the electronic permittivity in r²SCAN, and wasn't made self-consistent. Fitted to the screening in the random-phase approximation on r²SCAN's bands, its inverse range is 1.19 Å⁻¹.", "The search can still miss a lower structure. In 91 settled defects of a random sample, twelve further random starting structures at each charge that they held lowered the least energy at some Fermi level by over 0.1 eV in 11, in r²SCAN's first supercell. The median of those falls was 0.4 eV (17% of the gap), and the largest 1.9 eV. Counting unstable charges too, 27 of 424 states fell by over 0.1 eV. This record's values include no such further random structures.", "To scale any error here, 0.1 eV is 4.6% of this crystal's gap in HSE06. The tests and other runs of ours that the methods' notes cite mostly used earlier builds of the programs."], "on r²SCAN": ["Aligned by the mean electrostatic potential, HSE06's valence-band top lies 0.21 eV below r²SCAN's, and its conduction-band bottom 0.07 eV above r²SCAN's, whose gap is 1.87 eV with the supercell's settings. Unless it is said below, a deep level stays put while those edges move, so its depth changes by that edge's shift.", "With r²SCAN, VASP also relaxed the states that are stable or nearly so in a larger supercell, of 96 atoms whose images lie 14.2 Å apart, and corrected them likewise. That changed their energies by −0.08 eV at +2, −0.03 eV at +1, −0.03 eV at 0 and −0.01 eV at −1. The results include those changes, while the structures and the relaxation that follows a capture are the first cell's. Any other charge takes the change of the nearest one that was repeated. Counting from the valence-band top, the first cell alone gave (+2/+1) at 0.44 eV; (+1/0) at 1.06 eV.", "No negative state was found to be stable in the gap (though the crossing (0/−1) lies only 0.05 eV inside the conduction band).", "At a charge of +2, it has 4 As at 2.50 Å, where Al had 4 As at 2.47 Å. At a charge of +1, with one unpaired electron and 83% of the atoms' spin on one Ta, it has 4 As at 2.53 Å, where Al had 4 As at 2.47 Å. At a charge of 0, with two unpaired electrons and 82% of the atoms' spin on one Ta, it has 4 As at 2.56 Å, where Al had 4 As at 2.47 Å.", "These energies put the crystal 11 meV per atom above its competing phases of other formulas, which is within the functional's error, so it is taken as level with them, which narrows the chemical potentials' range or fixes them.", "At a charge of +1 the defect can capture an electron from the conduction-band bottom, which frees 1.09 eV. The atoms then move, by 1.2 amu^½ Å in mass-weighted distance, and give 0.10 eV to phonons, so the emission peaks at 0.99 eV. Of that relaxation, 0.04 eV is the correction for the cell's size, mostly for the ions' polarisation beyond it. The motion and its forces are only those within the cell. They relax too little within the cell for the phonons' energy to be told from noise, but by a classical estimate the band is 0.17 eV wide at half its height at 300 K. As it came, that energy is 31 meV, for a Huang–Rhys factor of 3.2, which is only for information. The two states' parabolas cross 2.5 eV up, which is the classical barrier to capture without light. Any error in HSE06's gap passes into these energies. This isn't the light of a transition within Ta's own d or f shells, which wasn't calculated. With so little relaxation the barrier can't be told from noise either. In our tests of an earlier version of this method in GaN, emission peaks were 0.15 to 0.9 eV too low, or 4 to 26% of its gap.", "Where Ta has a partly filled d or f shell, its levels are less sure, since r²SCAN misplaces such a shell.", "With the Fermi level at the valence-band top, the formation energy is 10.25 eV at a charge of −3 and 13.40 eV at −4. By these runs those charges are never stable, and in a larger cell the defect may not keep them.", "At a charge of −2, where it isn't stable, the last carriers may be the band's own, which only so small a cell holds near the defect.", "The chemical potentials rest on energies at 0 K in r²SCAN, by our DFT code, of the elements, the host and any competing phases, each relaxed within its symmetry and searched for lower magnetic states in small cells. Those phases were picked from lists of known and predicted crystals by earlier calculations and learned potentials' estimates, so one may have been missed. Unmeasured cells that seem to be only the host with a little of the guest weren't counted.", "The formation energy depends only on the difference between the two chemical potentials, and other pairs may give the same."], "on HSE06": ["Our DFT code then relaxed the perfect cell and seven of the defect's structures in HSE06, on the same lattice. The perfect cell's atoms moved by up to 0.01 Å, which gained 0.00 eV, and the defect's structures were given the same moves beforehand. The valence-band top and the gap of 2.15 eV are HSE06's by our DFT code for the crystal's own cell, whose atoms were relaxed likewise, but on a k-mesh and with its symmetry kept. That hardly changed the gap.", "At each structure's end our DFT code searched for a lower electronic state, with the net spin free. The atoms were held in that search, so it can miss a state that is lower only once they have moved. For the states that count it found none more than 0.03 eV lower.", "With r²SCAN, VASP also relaxed the states that are stable or nearly so in a larger supercell, of 96 atoms whose images lie 14.2 Å apart, and corrected them likewise. That changed their energies by −0.08 eV at +2, −0.03 eV at +1, −0.03 eV at 0 and −0.01 eV at −1. HSE06 wasn't run in that cell, and its energies at those charges are given the same changes. Any other charge takes the change of the nearest one that was repeated.", "As the Fermi level rises through the gap, the defect's charge goes from +2 to +1, then 0, then −1. (+2/+1) lies 0.37 eV above the valence-band top and 1.78 eV below the conduction-band bottom. (+1/0) lies 1.03 eV above the valence-band top and 1.12 eV below the conduction-band bottom. (0/−1) lies 2.15 eV above the valence-band top and 0.00 eV below the conduction-band bottom.", "Counting from the valence-band top, the study from r²SCAN's energies, in the same gap, has (+2/+1) at 0.49 eV; (+1/0) at 1.06 eV.", "At a charge of +2, it has 4 As at 2.48 Å, where Al had 4 As at 2.47 Å. At a charge of +1, with one unpaired electron and 80% of the atoms' spin on one Ta, it has 4 As at 2.51 Å, where Al had 4 As at 2.47 Å. At a charge of 0, with two unpaired electrons and 73% of the atoms' spin on one Ta, it has 4 As at 2.54 Å, where Al had 4 As at 2.47 Å. At a charge of −1, with three unpaired electrons and 62% of the atoms' spin on one Ta, it has 4 As at 2.55 Å, where Al had 4 As at 2.47 Å.", "The defect's own relaxation in HSE06 gained 0.01 eV at +2, 0.01 eV at +1, 0.01 eV at 0, 0.01 eV at −1, 0.01 eV at −2, 0.03 eV at −3 and 0.03 eV at −4.", "At a charge of +1 the defect can capture an electron from the conduction-band bottom, which frees 1.12 eV. The atoms then move, by 1.3 amu^½ Å in mass-weighted distance, and give 0.12 eV to phonons, so the emission peaks at 1.00 eV. Of that relaxation, 0.04 eV is the correction for the cell's size, mostly for the ions' polarisation beyond it. The motion and its forces are only those within the cell. By the forces that set off that motion, the phonons' mean energy is 30 meV, and so the Huang–Rhys factor is 4.0. That makes the band 0.14 eV wide at half its height in the cold, and 0.20 eV at 300 K. The two states' parabolas cross 2.1 eV up, which is the classical barrier to capture without light. Any error in HSE06's gap passes into these energies. Stiff modes rule the phonons' mean energy, so the Huang–Rhys factor is a lower bound. This isn't the light of a transition within Ta's own d or f shells, which wasn't calculated. This hybrid's light, as it's calculated here, wasn't checked against measurement.", "Where Ta has a partly filled d or f shell, its levels are less sure, since its starting structures and spins come from semilocal functionals, and a hybrid too can misplace such a shell.", "The level (0/−1) lies so near the conduction-band bottom that the charge −1 may not be stable."], "on DD-RSH-CAM": ["Our DFT code then relaxed the perfect cell and seven of the defect's structures in DD-RSH-CAM, on the same lattice. The perfect cell's atoms hardly moved. The valence-band top and the gap of 2.26 eV are DD-RSH-CAM's by our DFT code for the crystal's own cell, whose atoms were relaxed likewise, but on a k-mesh and with its symmetry kept. That hardly changed the gap. DD-RSH-CAM's share of exact exchange falls from 100% at short range to 11% at long range, which is the inverse of the crystal's electronic permittivity, and is half way between at 0.4 Å.", "At each structure's end our DFT code searched for a lower electronic state, with the net spin free. The atoms were held in that search, so it can miss a state that is lower only once they have moved. For the states that count it found none more than 0.03 eV lower.", "With r²SCAN, VASP also relaxed the states that are stable or nearly so in a larger supercell, of 96 atoms whose images lie 14.2 Å apart, and corrected them likewise. That changed their energies by −0.08 eV at +2, −0.03 eV at +1, −0.03 eV at 0 and −0.01 eV at −1. DD-RSH-CAM wasn't run in that cell, and its energies at those charges are given the same changes. Any other charge takes the change of the nearest one that was repeated.", "As the Fermi level rises through the gap, the defect's charge goes from +2 to +1, then 0, then −1. (+2/+1) lies 0.38 eV above the valence-band top and 1.87 eV below the conduction-band bottom. (+1/0) lies 1.04 eV above the valence-band top and 1.22 eV below the conduction-band bottom. (0/−1) lies 2.18 eV above the valence-band top and 0.07 eV below the conduction-band bottom.", "Counting from the valence-band top, the study from r²SCAN's energies, in HSE06's gap of 2.2 eV, has (+2/+1) at 0.49 eV; (+1/0) at 1.06 eV. That puts (+2/+1) 1.67 eV and (+1/0) 1.09 eV below HSE06's conduction-band bottom.", "At a charge of +2, it has 4 As at 2.48 Å, where Al had 4 As at 2.47 Å. At a charge of +1, with one unpaired electron and 80% of the atoms' spin on one Ta, it has 4 As at 2.52 Å, where Al had 4 As at 2.47 Å. At a charge of 0, with two unpaired electrons and 74% of the atoms' spin on one Ta, it has 4 As at 2.54 Å, where Al had 4 As at 2.47 Å. At a charge of −1, with three unpaired electrons and 62% of the atoms' spin on one Ta, it has 4 As at 2.55 Å, where Al had 4 As at 2.47 Å.", "The defect's own relaxation in DD-RSH-CAM gained 0.01 eV at +2, 0.00 eV at +1, 0.00 eV at 0, 0.00 eV at −1, 0.00 eV at −2, 0.02 eV at −3 and 0.02 eV at −4.", "At a charge of +1 the defect can capture an electron from the conduction-band bottom, which frees 1.22 eV. The atoms then move, by 1.3 amu^½ Å in mass-weighted distance, and give 0.12 eV to phonons, so the emission peaks at 1.10 eV. Of that relaxation, 0.04 eV is the correction for the cell's size, mostly for the ions' polarisation beyond it. The motion and its forces are only those within the cell. By the forces that set off that motion, the phonons' mean energy is 30 meV, and so the Huang–Rhys factor is 3.9. That makes the band 0.14 eV wide at half its height in the cold, and 0.20 eV at 300 K. The two states' parabolas cross 2.5 eV up, which is the classical barrier to capture without light. Any error in DD-RSH-CAM's gap passes into these energies. Stiff modes rule the phonons' mean energy, so the Huang–Rhys factor is a lower bound. This isn't the light of a transition within Ta's own d or f shells, which wasn't calculated. This hybrid's light, as it's calculated here, wasn't checked against measurement.", "Where Ta has a partly filled d or f shell, its levels are less sure, since its starting structures and spins come from semilocal functionals, and a hybrid too can misplace such a shell.", "The level (0/−1) lies so near the conduction-band bottom that the charge −1 may not be stable."]}, "run_times": ["HSE06 single point, with a search for lower states, in our DFT code, 2 runs (48 atoms): 124 to 300 s each on 8 vCPUs (AMD EPYC, Intel Xeon).", "HSE06 relaxation, with a search for lower states, in our DFT code, 8 runs (48 atoms): 80 to 574 s each on 8 vCPUs (AMD EPYC, Intel Xeon).", "HSE06 band edges of the host in our DFT code, 2 runs (8 atoms): 7 to 12 s each on 16 vCPUs (AMD EPYC).", "HSE06 relaxation of the host's own cell in our DFT code (8 atoms): 13 s on 8 vCPUs (AMD EPYC).", "DD-RSH-CAM single point, with a search for lower states, in our DFT code, 2 runs (48 atoms): 121 to 237 s each on 8 vCPUs (AMD EPYC, Intel Xeon).", "DD-RSH-CAM relaxation, with a search for lower states, in our DFT code, 8 runs (48 atoms): 56 to 1,391 s each on 8 vCPUs (AMD EPYC, Intel Xeon).", "DD-RSH-CAM band edges of the host in our DFT code, 2 runs (8 atoms): 8 to 15 s each on 16 vCPUs (AMD EPYC).", "DD-RSH-CAM relaxation of the host's own cell in our DFT code (8 atoms): 19 s on 8 vCPUs (AMD EPYC).", "HSE06 single point of a reference in our DFT code, 2 runs (1 atoms): 11 to 13 s each on 8 vCPUs (AMD EPYC).", "r²SCAN single point, with a search for lower states, in our DFT code, 4 runs (48 atoms): 37 to 106 s each on 8 vCPUs (AMD EPYC, Intel Xeon).", "r²SCAN single point of a reference in our DFT code, 2 runs (1 atoms): 2 to 4 s each on 8 vCPUs (AMD EPYC).", "G₀W₀ of the host in our DFT code (8 atoms): 47 s on 16 vCPUs (Intel Xeon).", "G₀W₀ of a doped supercell in our DFT code (48 atoms): 74 s on 16 vCPUs (Intel Xeon)."]}